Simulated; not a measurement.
{"title": "A matched pair for the selective deposition of Ru: Ru(EtCp)₂, with SiMe₃(NMe₂) as the inhibitor, on Cu(110) and on SiOCH", "precursor": "Ru(EtCp)₂ [bis(ethylcyclopentadienyl)ruthenium]", "inhibitor": "SiMe₃(NMe₂) [(dimethylamino)trimethylsilane]", "co-reactant": "H₂ [hydrogen]", "series": ["Selective deposition: Ru(EtCp)₂ [bis(ethylcyclopentadienyl)ruthenium], after SiMe₃(NMe₂) [(dimethylamino)trimethylsilane], on two surfaces. The first is each member in turn, and the second is methylated amorphous SiO₂ (a model of SiOCH), with 2.8 Si–CH₃ and 1.4 OH per nm²"], "method": "Plane-wave PAW DFT, on periodic slabs. Learned potentials quenched any glass and proposed the poses and paths, and r²SCAN+rVV10 refined the lowest, so it gives the structures, bond lengths and charges. The other functionals' energies are single points on those structures, with hybrids only where the slab has a gap. A lower pose or path may exist, and only a few sorts of first reaction were searched. On a layer those were up to three sorts at what is left of the surface, and one attack on the inhibitor.", "known_errors": "Such calculations failed our test of whether they predict a measured selectivity. A kinetic rule, which we fixed beforehand, turned their energies into a call of growth on one surface, on the other, or with no selectivity. It was right for 22 of 50 published cases (44%), where always saying “no selectivity” is right for 25. Of the 25 selective cases it got 6 and had 3 backwards, and it called 9 of the other 25 selective. Where all the functionals agreed it was right for 19 of 38. On 24 further cases it got 11, as does that same guess. This tests the slabs, the energies and that rule together, and says nothing of any one energy's accuracy. The simpler comparisons of rates that are given here weren't tested themselves, and neither they nor the methods' agreement should be read as a forecast of whether or where a film grows. Each surface is one small, ideal patch, which is taken to stay as it is. A rate is that of the most reactive site that was found, however scarce, so a face with few such sites can seem as reactive as one with many. Steps, grain boundaries, dirt, later reactions, the precursor's decomposition in the gas and the growth of nuclei are left out, so a ratio of first steps' rates isn't a film's selectivity. This method's transition states missed our check against measurements: r²SCAN+rVV10 put 18 of 19, mostly of small molecules on silicon and metals, lower against the gas than experiments do, and was off by 0.38 eV on average (76% of their mean size, or 3.7 decades in a rate at 250 °C), and rev-vdW-DF2 by 0.30 eV (59%). A second check judged r²SCAN+rVV10's mean errors by pass marks that we fixed beforehand. Its measurements are mostly of small molecules, and its desorptions mostly of weakly bound ones, near 200 K. The 55 free-energy barriers to desorption from metals were 22% off, mostly too high, which passes, but is no better than guessing one value for all (rev-vdW-DF2 was 30% off, mostly too low, and misses). Without Au and Ag r²SCAN+rVV10's error is 32%, which would miss. The 31 on bare oxides and graphite were 18% off, which passes (rev-vdW-DF2 was 29% off, and misses). The 20 prefactors of desorption were 1.5 decades off, mostly too high, which only just passes, but is no better than guessing one value for all. The 16 free-energy barriers to a first reaction on metals were 26% off, mostly too low, which misses (rev-vdW-DF2 was 26% off, mostly too low, and misses). The 14 free-energy barriers to a layer's decomposition on metals were 51% off, mostly too high, which misses, and is no better than guessing one value for all (rev-vdW-DF2 was 50% off, and misses). The worst was four times too high, in a perfect layer that left its fragments no free site, and 3 more layers gave no value. The 10 chances that a precursor reacts at a collision were 4.2 decades off, too high in 8, which misses, and is no better than guessing one value for all (rev-vdW-DF2 was 4.0 decades off, too high in 8, and misses). About half of those references are our estimates from the dose that saturates a face, whereas the calculation is for its best site. The 12 chances that H₂ or CH₄ reacts at a collision with a metal were 1.6 decades off, too high in 12, which passes (rev-vdW-DF2 was 1.0 decades off, too high in 10, and passes). The 43 full layers' densities were 27% off, which misses. On metals the outcome was right for 42 of 43 molecules that react on heating, and 18 of 27 that leave whole, which misses. Another 5 of its slowest cases hadn't ended. No rate was checked for a precursor of Mo, Ru or Hf, on a native oxide, or for any precursor on a layer. The SiOCH slab may not be in its lowest form. ", "definitions": "Energies are electronic ones, in eV, with no zero-point term. A binding energy, a top and a reaction energy count from the surface and the molecule apart, and are negative where they lie lower. A reaction's top is its highest saddle, or what stands in for one, and its products may lie higher still. Its barrier is that top above the whole molecule's bound state, as it's given. No barrier was searched between that state and the gas or a path's start, so the desorption barrier is taken as the binding's size. A reaction's values are those of the site where its path was followed, and its product may lie lower at another. A table of the fastest reaction's rates takes each method's own fastest at each temperature. But on a layer each reaction's way in from the gas was followed too, and gives the top where it's the harder step. A layer's loss counts from the intact layer, with any co-reactant apart. It's that of one of the better-held molecules, so a weaker one may go sooner, and the last ones later. A method that has no value for it is given r²SCAN+rVV10's in the fates. Those and the uptakes are a freshly dosed layer's, before any co-reactant. A star marks what is bound to the surface, and ·H a molecule or ligand that has taken up a hydrogen.", "rates": {"about": "Rates are by transition-state theory, from each named method's energies on r²SCAN+rVV10's structures, with a value for each temperature. The spread is the range of the methods' logarithms. rev-vdW-DF2 and optB88-vdW are close kin, so their agreement shows little. Gases are ideal, with their translation, rigid rotation, symmetry number and spin. Calculated vibrations are r²SCAN+rVV10's harmonic ones, of the whole molecule and of the surface's light atoms that it engages. A small imaginary one counts as real, and any under 50 cm⁻¹ is raised to that. Estimated vibrations come from a rule of ours, which turns a gas's rigid motions into soft vibrations and is fitted to calculated ones, so their prefactors are only typical ones. On 919 calculated states, most of them outside that fit, it misses the free energy's thermal part by 12% on average (about 13-fold in a rate at 280 °C), and by far more with bulky ligands, so it's shifted to match a like calculated state where there is one. For a bulky precursor that is bonded or reacting on an insulator's layer, that shift instead comes from fits of ours to how tightly its structure is held, made on about 4,000 calculated states. With each face left out in turn, they miss those states' thermal part by 5% on average (about threefold in a rate at 250 °C). They're less sure in the most crowded states, and at a top that is no saddle. On a conductor's layer the same fits are used, and are less sure, since they were made on insulators. They're corrected there by half of their mean miss on the clean face, for that precursor or else for others. Every site is taken to cover 0.2 nm², to match the calculated one, to ignore its neighbours and to trap each molecule that strikes it while it's empty. Desorption follows from that by detailed balance. “At once” marks a constant over kT/h, about 10¹³ s⁻¹, where this theory fails and no spread is given. A reaction's rate is how fast an unreacted site is converted for good, if that were its only reaction. A product can fall back until its by-product leaves, or until a further step uses it up, which is assumed to take a second. Only the time that a site spends unreacted is counted, so a rate can exceed that step's. A layer's group that leaves as a molecule counts as lost only once it's in the gas. An H atom that splits off an arriving molecule on a metal is assumed not to return. The rate includes the wait for a molecule, so it can't exceed the collisions, and methods that all reach that limit may still differ on the barrier. Tunnelling, other conformers and a weakly bound molecule's free gliding are left out, so the spread isn't the whole error. These are single steps on an ideal face, and not rates of growth.", "celsius": [150, 250, 350], "pressures_Pa": {"precursor": 10, "inhibitor": 100, "co-reactant": 100}}, "surfaces": {"Cu(110)": {"is": "bare Cu(110)", "work_function_eV": {"r²SCAN+rVV10": 4.54}}, "SiOCH": {"is": "methylated amorphous SiO₂ (a model of SiOCH), with 2.8 Si–CH₃ and 1.4 OH per nm²", "note": "This is one patch of 1.5 nm² of one glass, whose sites differ from each other and from other patches'. It has strained small rings, and hollows about 5 Å deep. Its methyls are all on top, where a real low-k film also has them inside, and often pores.", "slab's_band_edges_from_the_vacuum_eV": {"r²SCAN+rVV10": {"highest_filled": -7.73, "lowest_empty": -1.43}, "HSE06-D3(BJ)": {"highest_filled": -8.57, "lowest_empty": -1.24}}}}, "precursor_on_the_clean_surfaces": {"Cu(110)": {"cell": "1.08 nm², 72 atoms before the gas, 4×4 k-points and 510 eV", "doubts": ["Some of these results are doubtful; see the notes after them."], "whole_molecule": {"held_by": "2 bonds between its C and the face's Cu", "shortest_distances_Å": {"its C to the face's Cu": 2.32}, "bader_charge_of_the_bound_molecule_e": -0.02, "binding_energy_eV": {"r²SCAN+rVV10": -1.32, "rev-vdW-DF2": -0.94, "optB88-vdW": -1.08, "spread": "0.38 eV (29%)"}, "vibrations": "calculated", "desorption": {"log10_prefactor_per_second_at_250_C": 17.1, "log10_rate_constant_per_second": {"r²SCAN+rVV10": [2.1, 5.0, 6.9], "rev-vdW-DF2": [6.6, 8.6, 9.9], "optB88-vdW": [4.9, 7.3, 8.8], "spread": [4.5, 3.6, 3.0]}}}, "fastest_reaction_by_r²SCAN+rVV10_at_250_C": {"equation": "Ru(EtCp)₂ → C₁₄H₁₇Ru* + H*, by C–H scission", "doubts": ["Some of these results are doubtful; see the notes after them."], "sort": "scission of one of its C–H bonds", "lengths_at_its_top_Å": {"C–H, parting": 1.54}, "bader_charge_of_the_gas's_atoms_at_its_end_e": -0.65, "barrier_eV": {"r²SCAN+rVV10": 0.88, "rev-vdW-DF2": 0.99, "optB88-vdW": 1.0, "spread": "0.12 eV (14%)"}, "top_eV": {"r²SCAN+rVV10": -0.43, "rev-vdW-DF2": 0.05, "optB88-vdW": -0.08, "spread": "0.48 eV (112%)"}, "reaction_energy_eV": {"r²SCAN+rVV10": -1.54, "rev-vdW-DF2": -0.87, "optB88-vdW": -1.0, "spread": "0.67 eV (44%)"}, "vibrations": "calculated", "log10_prefactor_per_second_at_250_C": 12.5, "notes_on_the_results": {"doubts": ["By r²SCAN+rVV10 at 250 °C its H could return within a second, so its rate holds only if that H is carried off."]}}, "log10_rate_of_the_fastest_reaction_per_site_per_second": {"r²SCAN+rVV10": [3.6, 4.0, 3.6], "rev-vdW-DF2": [0.1, -0.1, -0.2], "optB88-vdW": [1.6, 1.2, 0.9], "spread": [3.5, 4.1, 3.8]}, "other_reactions": [{"equation": "Ru(EtCp)₂ → Ru(EtCp)* + EtCp*", "doubts": ["Some of these results are doubtful; see the notes after them."], "r²SCAN+rVV10": {"reaction_energy_eV": -2.53}, "notes_on_the_results": {"doubts": ["One of its bonds parts where no saddle was located, so its saddle is that of another stage.", "Its reaction energy is that of a lower form of the product, to which no way was calculated."]}}], "notes_on_the_results": {"doubts": ["The bound molecule comes within 2.6 Å of its periodic image, so its energy includes that contact."]}}, "SiOCH": {"cell": "1.45 nm², 109 atoms before the gas, 1×1 k-points and 540 eV", "whole_molecule": {"held_by": "no bond or hydrogen bond, going by distances", "shortest_distances_Å": {"its C to the face's H": 2.1}, "bader_charge_of_the_bound_molecule_e": 0.03, "binding_energy_eV": {"r²SCAN+rVV10": -0.84, "rev-vdW-DF2": -0.77, "optB88-vdW": -1.1, "HSE06-D3(BJ)": -0.97, "ωB97M-V": -0.9, "spread": "0.33 eV (39%)"}, "vibrations": "calculated", "desorption": {"log10_prefactor_per_second_at_250_C": 17.3, "log10_rate_constant_per_second": {"r²SCAN+rVV10": [8.6, 10.3, 11.4], "rev-vdW-DF2": [9.3, 10.9, 11.9], "optB88-vdW": [5.5, 7.8, 9.3], "HSE06-D3(BJ)": [7.0, 9.0, 10.3], "ωB97M-V": [7.8, 9.6, 10.8], "spread": [3.8, 3.1, 2.6]}}}, "fastest_reaction_by_r²SCAN+rVV10_at_250_C": {"equation": "O–H* + Ru(EtCp)₂ → O–Ru(EtCp)* + EtCpH", "doubts": ["Some of these results are doubtful; see the notes after them."], "sort": "exchange of its EtCp with the face's O–H", "lengths_at_its_top_Å": {"O–H, parting": 1.24, "H–C, forming": 1.35, "Ru–O, forming": 2.17}, "barrier_eV": {"r²SCAN+rVV10": 2.02, "rev-vdW-DF2": 1.98, "optB88-vdW": 1.91, "HSE06-D3(BJ)": 2.21, "ωB97M-V": 2.35, "spread": "0.44 eV (22%)"}, "top_eV": {"r²SCAN+rVV10": 1.18, "rev-vdW-DF2": 1.2, "optB88-vdW": 0.81, "HSE06-D3(BJ)": 1.24, "ωB97M-V": 1.44, "spread": "0.63 eV (53%)"}, "reaction_energy_with_the_by_product_in_the_gas_eV": {"r²SCAN+rVV10": 1.98, "rev-vdW-DF2": 1.89, "optB88-vdW": 1.57, "HSE06-D3(BJ)": 1.96, "ωB97M-V": 2.02, "spread": "0.45 eV (23%)"}, "desorption_barrier_of_the_by_product_eV": {"r²SCAN+rVV10": 1.73, "rev-vdW-DF2": 1.62, "optB88-vdW": 1.71, "HSE06-D3(BJ)": 1.57, "ωB97M-V": 1.57, "spread": "0.16 eV (9%)"}, "vibrations": "calculated", "log10_prefactor_per_second_at_250_C": 12.2, "notes_on_the_results": {"doubts": ["A stretch of its way has no located saddle, and a higher one may lie there."]}}, "log10_rate_of_the_fastest_reaction_per_site_per_second": {"r²SCAN+rVV10": [-18.6, -14.5, -11.5], "rev-vdW-DF2": [-17.8, -13.6, -10.9], "optB88-vdW": [-13.9, -10.6, -8.3], "HSE06-D3(BJ)": [-18.7, -14.3, -11.4], "ωB97M-V": [-19.5, -15.1, -12.5], "spread": [5.6, 4.5, 4.2]}}}, "inhibitor_on_the_clean_surfaces": {"Cu(110)": {"cell": "1.08 nm², 72 atoms before the gas, 4×4 k-points and 510 eV", "whole_molecule": {"held_by": "1 bond between its N and the face's Cu", "shortest_distances_Å": {"its N to the face's Cu": 2.16}, "its_most_stretched_bond": "Si–N, by 4%", "bader_charge_of_the_bound_molecule_e": 0.0, "binding_energy_eV": {"r²SCAN+rVV10": -1.29, "rev-vdW-DF2": -0.92, "optB88-vdW": -1.04, "spread": "0.37 eV (29%)"}, "vibrations": "calculated", "desorption": {"log10_prefactor_per_second_at_250_C": 18.1, "log10_rate_constant_per_second": {"r²SCAN+rVV10": [3.5, 6.3, 8.1], "rev-vdW-DF2": [7.9, 9.9, 11.2], "optB88-vdW": [6.5, 8.8, 10.2], "spread": [4.4, 3.6, 3.1]}}}, "fastest_reaction_by_r²SCAN+rVV10_at_250_C": {"equation": "SiMe₃(NMe₂) → C₅H₁₄NSi* + H*, by C–H scission", "doubts": ["Some of these results are doubtful; see the notes after them."], "sort": "scission of one of its C–H bonds", "lengths_at_its_top_Å": {"C–H, parting": 1.67}, "bader_charge_of_the_gas's_atoms_at_its_end_e": -0.67, "barrier_eV": {"r²SCAN+rVV10": 0.98, "rev-vdW-DF2": 1.05, "optB88-vdW": 1.15, "spread": "0.17 eV (17%)"}, "top_eV": {"r²SCAN+rVV10": -0.31, "rev-vdW-DF2": 0.13, "optB88-vdW": 0.12, "spread": "0.44 eV (142%)"}, "reaction_energy_eV": {"r²SCAN+rVV10": -1.37, "rev-vdW-DF2": -0.79, "optB88-vdW": -0.83, "spread": "0.58 eV (42%)"}, "vibrations": "calculated", "log10_prefactor_per_second_at_250_C": 12.0, "notes_on_the_results": {"doubts": ["By r²SCAN+rVV10 at 250 °C its H could return within a second, so its rate holds only if that H is carried off.", "Its reaction energy is that of a lower form of the product, to which no way was calculated."]}}, "log10_rate_of_the_fastest_reaction_per_site_per_second": {"r²SCAN+rVV10": [1.9, 2.8, 2.3], "rev-vdW-DF2": [-1.5, -1.4, -1.3], "optB88-vdW": [-1.3, -1.3, -1.2], "spread": [3.4, 4.2, 3.6]}, "other_reactions": [{"equation": "SiMe₃(NMe₂) → SiMe₃* + NMe₂*", "doubts": ["Some of these results are doubtful; see the notes after them."], "r²SCAN+rVV10": {"reaction_energy_eV": -1.12}, "notes_on_the_results": {"doubts": ["At 250 °C its product mostly falls back.", "Another proposed path, which might be lower, came to nothing in DFT."]}}]}, "SiOCH": {"cell": "1.45 nm², 109 atoms before the gas, 1×1 k-points and 540 eV", "whole_molecule": {"held_by": "1 hydrogen bond between its N and the face's H", "shortest_distances_Å": {"its N to the face's H": 1.68}, "bader_charge_of_the_bound_molecule_e": 0.08, "binding_energy_eV": {"r²SCAN+rVV10": -0.84, "rev-vdW-DF2": -0.79, "optB88-vdW": -0.98, "HSE06-D3(BJ)": -0.88, "ωB97M-V": -0.82, "spread": "0.19 eV (23%)"}, "vibrations": "calculated", "desorption": {"log10_prefactor_per_second_at_250_C": 18.2, "log10_rate_constant_per_second": {"r²SCAN+rVV10": [9.3, 11.0, 12.2], "rev-vdW-DF2": [9.9, 11.5, 12.6], "optB88-vdW": [7.6, 9.7, 11.0], "HSE06-D3(BJ)": [8.8, 10.6, 11.8], "ωB97M-V": [9.5, 11.2, 12.3], "spread": [2.3, 1.8, 1.6]}}}, "fastest_reaction_by_r²SCAN+rVV10_at_250_C": {"equation": "O–H* + SiMe₃(NMe₂) → O–SiMe₃* + HNMe₂", "sort": "exchange of its NMe₂ with the face's O–H", "lengths_at_its_top_Å": {"O–H, parting": 1.65, "H–N, forming": 1.05, "Si–O, forming": 2.31}, "barrier_eV": {"r²SCAN+rVV10": 0.56, "rev-vdW-DF2": 0.52, "optB88-vdW": 0.49, "HSE06-D3(BJ)": 0.58, "ωB97M-V": 0.5, "spread": "0.09 eV (16%)"}, "top_eV": {"r²SCAN+rVV10": -0.28, "rev-vdW-DF2": -0.27, "optB88-vdW": -0.49, "HSE06-D3(BJ)": -0.3, "ωB97M-V": -0.32, "spread": "0.22 eV (79%)"}, "reaction_energy_with_the_by_product_in_the_gas_eV": {"r²SCAN+rVV10": -1.0, "rev-vdW-DF2": -0.93, "optB88-vdW": -1.06, "HSE06-D3(BJ)": -1.07, "ωB97M-V": -1.02, "spread": "0.14 eV (14%)"}, "desorption_barrier_of_the_by_product_eV": {"r²SCAN+rVV10": 0.41, "rev-vdW-DF2": 0.4, "optB88-vdW": 0.57, "HSE06-D3(BJ)": 0.46, "ωB97M-V": 0.45, "spread": "0.17 eV (41%)"}, "vibrations": "calculated", "log10_prefactor_per_second_at_250_C": 11.9}, "log10_rate_of_the_fastest_reaction_per_site_per_second": {"r²SCAN+rVV10": [0.6, 0.3, 0.0], "rev-vdW-DF2": [0.5, 0.2, 0.0], "optB88-vdW": [3.0, 2.2, 1.7], "HSE06-D3(BJ)": [0.8, 0.4, 0.2], "ωB97M-V": [1.1, 0.6, 0.4], "spread": [2.5, 2.0, 1.7]}}}, "inhibitor_layers": {"Cu(110)": {"form": "a layer of SiC₅H₁₄N from SiMe₃(NMe₂), held by C–Cu and N–Cu bonds (SiMe₃(NMe₂) → SiC₅H₁₄N* + ½ H₂)", "molecules_in_the_cell": 2, "molecules_per_nm2": 1.9, "height_Å": 5.2, "bonds_to_the_face": {"C–Cu": {"for_each_molecule": 1.5, "mean_Å": 2.09}, "N–Cu": {"for_each_molecule": 1.0, "mean_Å": 2.1}}, "share_of_the_face_hidden_from_above": 0.78, "widest_opening_from_above_Å": 2.9, "widest_opening_with_one_missing_Å": 6.5, "energy_of_adding_the_first_eV": {"r²SCAN+rVV10": -1.01, "rev-vdW-DF2": -0.56, "optB88-vdW": -0.63, "spread": "0.45 eV (45%)"}, "loss_by_heat": {"equation": "C₅H₁₄NSi* → CH₂* + C₄H₁₂NSi*", "doubts": ["Only the scission of one of each molecule's Si–C bonds was searched. Its other bonds may part far sooner.", "Some of these results are doubtful; see the notes after them."], "top_eV": {"r²SCAN+rVV10": 1.41, "rev-vdW-DF2": 1.36, "optB88-vdW": 1.42, "spread": "0.06 eV (4%)"}, "reaction_energy_eV": {"r²SCAN+rVV10": 1.19, "rev-vdW-DF2": 1.17, "optB88-vdW": 1.27, "spread": "0.10 eV (8%)"}, "vibrations": "calculated and estimated", "log10_rate_of_crossing_its_top_per_molecule_per_second": {"r²SCAN+rVV10": [-2.9, 0.2, 2.4], "rev-vdW-DF2": [-2.3, 0.7, 2.8], "optB88-vdW": [-3.0, 0.2, 2.3], "spread": [0.7, 0.5, 0.5]}, "notes_on_the_results": {"doubts": ["By r²SCAN+rVV10 at 250 °C its product mostly falls back, so its rate of crossing is an upper limit on its decomposing by this path.", "Its saddle is very loose, or another motion's.", "In C₅H₁₄NSi* → CH₂* + C₄H₁₂NSi* nothing was followed to the gas. Its products lie where the path ended, which may be far above their lowest places. So the molecule may decompose nearly as fast as it crosses that top."]}}}, "SiOCH": {"form": "a layer of SiC₃H₉ from SiMe₃(NMe₂), held by Si–O bonds, in place of some of the face's H (SiMe₃(NMe₂) + H* → SiC₃H₉* + C₂H₇N)", "doubts": ["Some of these results are doubtful; see the notes after them."], "molecules_in_the_cell": 1, "molecules_per_nm2": 0.7, "height_Å": 3.1, "bonds_to_the_face": {"Si–O": {"for_each_molecule": 1.0, "mean_Å": 1.65}}, "share_of_the_face_hidden_from_above": 0.2, "widest_opening_from_above_Å": 10.4, "face's_protons_left_in_the_cell": {"O–H": 1}, "energy_of_adding_the_first_eV": {"r²SCAN+rVV10": -1.0, "rev-vdW-DF2": -0.94, "optB88-vdW": -1.09, "HSE06-D3(BJ)": -1.1, "ωB97M-V": -1.03, "spread": "0.16 eV (16%)"}, "loss_by_H₂": {"equation": "C₃H₉Si* + H₂ → C₃H₁₀Si + H*", "top_eV": {"r²SCAN+rVV10": 2.55, "rev-vdW-DF2": 2.48, "optB88-vdW": 2.53, "HSE06-D3(BJ)": 2.57, "ωB97M-V": 2.67, "spread": "0.19 eV (7%)"}, "reaction_energy_with_the_by_product_in_the_gas_eV": {"r²SCAN+rVV10": 1.37, "rev-vdW-DF2": 1.31, "optB88-vdW": 1.5, "HSE06-D3(BJ)": 1.38, "ωB97M-V": 1.38, "spread": "0.19 eV (14%)"}, "vibrations": "calculated", "log10_rate_per_molecule_per_second": {"r²SCAN+rVV10": [-27.3, -21.4, -17.4], "rev-vdW-DF2": [-26.5, -20.7, -16.8], "optB88-vdW": [-27.1, -21.2, -17.2], "HSE06-D3(BJ)": [-27.5, -21.5, -17.5], "ωB97M-V": [-28.8, -22.6, -18.4], "spread": [2.3, 1.9, 1.6]}}, "notes_on_the_results": {"doubts": ["The layer that we call full hides 20% of the face, not counting the face's own groups, and has an opening 10.4 Å wide. One more molecule can be added, and only our criterion on its energy stops the layer there."]}}}, "precursor_on_a_full_layer": {"Cu(110)": {"note": "These take the layer as given, though r²SCAN+rVV10 doesn't show it to stay at 250 or 350 °C.", "cell": "1.08 nm², with 114 atoms in the slab and its layer, 2×2 k-points and a cutoff of 510 eV", "not_searched": ["The products of an attack at the N that anchors the inhibitor, with a ligand going to the face's Cu didn't keep their bonds as DFT relaxed them."], "whole_molecule": {"held_by": "no bond or hydrogen bond, going by distances", "shortest_distances_Å": {"its H to an inhibitor's H": 2.04}, "height_of_its_Ru_above_the_undisturbed_layer's_highest_heavy_atom_Å": 1.2, "bader_charge_of_the_bound_molecule_e": 0.0, "binding_energy_eV": {"r²SCAN+rVV10": -0.84, "rev-vdW-DF2": -0.7, "optB88-vdW": -1.0, "spread": "0.30 eV (36%)"}, "vibrations": "estimated", "desorption": {"log10_prefactor_per_second_at_250_C": 18.2, "log10_rate_constant_per_second": {"r²SCAN+rVV10": [9.6, 11.2, 12.4], "rev-vdW-DF2": [11.3, 12.6, "at once"], "optB88-vdW": [7.6, 9.7, 11.0], "spread": [3.7, 2.9, null]}}}, "fastest_reaction_by_r²SCAN+rVV10_at_250_C": {"equation": "Ru(EtCp)₂ → C₁₄H₁₇Ru* + H*, by C–H scission", "doubts": ["Some of these results are doubtful; see the notes after them."], "sort": "scission of one of its C–H bonds", "lengths_at_its_top_Å": {"C–H, parting": 1.85}, "barrier_eV": {"r²SCAN+rVV10": 1.93, "rev-vdW-DF2": 2.02, "optB88-vdW": 2.13, "spread": "0.20 eV (10%)"}, "reaction_energy_eV": {"r²SCAN+rVV10": 0.04, "rev-vdW-DF2": 0.46, "optB88-vdW": 0.26, "spread": "0.42 eV"}, "vibrations": "estimated", "log10_prefactor_per_second_at_250_C": 12.7, "notes_on_the_results": {"doubts": ["By r²SCAN+rVV10 at 250 °C its H could return within a second, so its rate holds only if that H is carried off."]}}, "log10_rate_of_the_fastest_reaction_per_site_per_second": {"r²SCAN+rVV10": [-13.6, -11.4, -9.8], "rev-vdW-DF2": [-16.4, -13.6, -11.7], "optB88-vdW": [-14.0, -11.7, -10.1], "spread": [2.8, 2.2, 1.9]}}, "SiOCH": {"cell": "1.45 nm², with 121 atoms in the slab and its layer, 1×1 k-points and a cutoff of 540 eV", "whole_molecule": {"held_by": "no bond or hydrogen bond, going by distances", "shortest_distances_Å": {"its C to the face's H": 2.61}, "height_of_its_Ru_above_the_undisturbed_layer's_highest_heavy_atom_Å": 0.3, "bader_charge_of_the_bound_molecule_e": 0.01, "binding_energy_eV": {"r²SCAN+rVV10": -0.72, "rev-vdW-DF2": -0.67, "optB88-vdW": -0.98, "HSE06-D3(BJ)": -0.82, "ωB97M-V": -0.82, "spread": "0.31 eV (43%)"}, "vibrations": "estimated", "desorption": {"log10_prefactor_per_second_at_250_C": 18.2, "log10_rate_constant_per_second": {"r²SCAN+rVV10": [10.9, 12.4, "at once"], "rev-vdW-DF2": [11.6, 12.9, "at once"], "optB88-vdW": [7.9, 9.9, 11.2], "HSE06-D3(BJ)": [9.7, 11.4, 12.5], "ωB97M-V": [9.7, 11.4, 12.5], "spread": [3.7, 3.0, null]}}}, "fastest_reaction_by_r²SCAN+rVV10_at_250_C": {"equation": "O–H* + Ru(EtCp)₂ → O–Ru(EtCp)* + EtCpH", "sort": "exchange of its EtCp with the face's O–H", "lengths_at_its_top_Å": {"O–H, parting": 1.26, "H–C, forming": 1.35, "Ru–O, forming": 2.14}, "barrier_eV": {"r²SCAN+rVV10": 2.51, "rev-vdW-DF2": 2.48, "optB88-vdW": 2.36, "HSE06-D3(BJ)": 2.73, "ωB97M-V": 2.84, "spread": "0.48 eV (19%)"}, "reaction_energy_with_the_by_product_in_the_gas_eV": {"r²SCAN+rVV10": 2.46, "rev-vdW-DF2": 2.47, "optB88-vdW": 2.09, "HSE06-D3(BJ)": 2.47, "ωB97M-V": 2.47, "spread": "0.38 eV (15%)"}, "desorption_barrier_of_the_by_product_eV": {"r²SCAN+rVV10": 1.43, "rev-vdW-DF2": 1.43, "optB88-vdW": 1.5, "HSE06-D3(BJ)": 1.28, "ωB97M-V": 1.28, "spread": "0.22 eV (15%)"}, "vibrations": "estimated", "log10_prefactor_per_second_at_250_C": 12.8}, "log10_rate_of_the_fastest_reaction_per_site_per_second": {"r²SCAN+rVV10": [-24.7, -19.2, -15.8], "rev-vdW-DF2": [-24.7, -19.3, -16.0], "optB88-vdW": [-20.2, -15.6, -12.7], "HSE06-D3(BJ)": [-24.8, -19.7, -16.6], "ωB97M-V": [-25.2, -20.5, -17.4], "spread": [5.0, 4.9, 4.7]}}}, "precursor_on_a_layer_with_one_molecule_missing": {"Cu(110)": {"note": "These take the layer as given, though r²SCAN+rVV10 doesn't show it to stay at 250 or 350 °C.", "cell": "1.08 nm², with 93 atoms in the slab and its layer, 2×2 k-points and a cutoff of 510 eV", "not_searched": ["No further reaction was searched, since in the learned potential the precursor reacts freely with the face itself."], "whole_molecule": {"held_by": "bonding of its C to the face's Cu", "shortest_distances_Å": {"its C to the face's Cu": 2.29}, "height_of_its_Ru_above_the_undisturbed_layer's_highest_heavy_atom_Å": -0.3, "bader_charge_of_the_bound_molecule_e": -0.07, "binding_energy_eV": {"r²SCAN+rVV10": -1.42, "rev-vdW-DF2": -1.07, "optB88-vdW": -1.36, "spread": "0.35 eV (25%)"}, "vibrations": "estimated", "desorption": {"log10_prefactor_per_second_at_250_C": 17.6, "log10_rate_constant_per_second": {"r²SCAN+rVV10": [1.4, 4.6, 6.6], "rev-vdW-DF2": [5.5, 7.9, 9.4], "optB88-vdW": [2.1, 5.1, 7.1], "spread": [4.1, 3.3, 2.8]}}}, "fastest_reaction_by_r²SCAN+rVV10_at_250_C": {"equation": "Ru(EtCp)₂ → C₁₄H₁₇Ru* + H*, by C–H scission", "doubts": ["Some of these results are doubtful; see the notes after them."], "sort": "scission of one of its C–H bonds", "lengths_at_its_top_Å": {"C–H, parting": 1.56}, "barrier_eV": {"r²SCAN+rVV10": 1.17, "rev-vdW-DF2": 1.23, "optB88-vdW": 1.26, "spread": "0.09 eV (8%)"}, "top_eV": {"r²SCAN+rVV10": -0.25, "rev-vdW-DF2": 0.16, "optB88-vdW": -0.1, "spread": "0.41 eV (164%)"}, "reaction_energy_eV": {"r²SCAN+rVV10": -1.44, "rev-vdW-DF2": -0.85, "optB88-vdW": -1.1, "spread": "0.59 eV (41%)"}, "vibrations": "estimated", "log10_prefactor_per_second_at_250_C": 12.4, "notes_on_the_results": {"doubts": ["By r²SCAN+rVV10 at 250 °C its H could return within a second, so its rate holds only if that H is carried off."]}}, "log10_rate_of_the_fastest_reaction_per_site_per_second": {"r²SCAN+rVV10": [-0.1, 1.7, 1.4], "rev-vdW-DF2": [-2.1, -2.0, -1.9], "optB88-vdW": [-1.1, 0.5, 0.2], "spread": [2.0, 3.7, 3.3]}}, "SiOCH": "The cell holds one molecule, so this is the clean surface."}, "comparison": {"about": "These are calculated steps on ideal slabs, and no forecast of whether or where a film grows, even where the methods agree. A rule that we built on such steps called 22 of 50 published cases of selective deposition rightly (44%), where always saying “no selectivity” gets 25. What follows comes from the same states as the rates above. The precursor's uptake is how often an empty site gains it for at least a second. Where the bound molecule stays that long, every collision is assumed to count, less any that a calculated saddle before that state turns back. Otherwise it's the collisions times the chance of its likeliest reaction that leaves its central atom there. It has a range where a product can fall back or carry that atom off, or where the whole molecule, if it ignored its neighbours, would fill most sites but leaves within a second, as the further step that uses that state up takes a second or no time. Where r²SCAN+rVV10 has a by-product leave within that second, its calculated exit is the further step, and gives no range. By our own criterion the inhibitor stays where a lone molecule takes the layer's form within 100 s at 100 Pa, and then can't return to the gas within a second. A form that loses an H to a metal, or an acidic one to a bare metallic nitride's N or a metal's adsorbed O (whose hop to the metal is assumed), stays instead unless it's over 0.2 eV uphill in free energy, with that H adsorbed or gone as H₂ at 0.1 Pa, and always where we lack the H's energy. The layer is then taken to be complete, unless heat removes one of its molecules, or takes one over the top of a scission on a metal (other than a β hydrogen's), within a second, which may only thin it, and the precursor then has no rate. Nor has it where a form that wouldn't last crosses such a top, or loses one of two fragments other than H, sooner than it returns to the gas. Otherwise, where no form stays the surface is taken to be clean, though a few molecules may still break there, and where only another form does, whose layer wasn't calculated, the precursor has no rate. A layer is full by our own cut-off on what a further molecule gains, and a missing molecule's site is as it was before the inhibitor came. Further bonds, cross-links and reactions of a molecule's leftover ligands are left out, and only a few sorts of loss were searched. A form that has given off a by-product is assumed not to return, though on a hydroxylated oxide it might, by taking a neighbouring OH's proton.", "the_inhibitor's_fate": {"Cu(110)": {"note": "These leave out a possible way of decomposing, which wasn't searched.", "r²SCAN+rVV10": ["stays", "may decompose", "thins or decomposes"], "rev-vdW-DF2": ["stays", "may decompose", "doesn't stay"], "optB88-vdW": ["stays", "may decompose", "thins or decomposes"]}, "SiOCH": {"note": "These leave out its decomposition, which has no calculated rate.", "r²SCAN+rVV10": ["stays", "stays", "stays"], "rev-vdW-DF2": ["stays", "stays", "stays"], "optB88-vdW": ["stays", "stays", "stays"], "HSE06-D3(BJ)": ["stays", "stays", "stays"], "ωB97M-V": ["stays", "stays", "stays"]}}, "log10_of_the_precursor's_uptake_on_Cu(110)_over_that_on_SiOCH": {"without the inhibitor": {"r²SCAN+rVV10": ["18.8 to 22.8", 18.5, 15.1], "rev-vdW-DF2": ["15.0 to 17.9", 13.6, 10.8], "optB88-vdW": ["11.9 to 15.6", 11.8, 9.2], "spread": [7.2, 6.7, 5.9]}}, "at_250_C": {"the inhibitor": "By r²SCAN+rVV10, on Cu(110) the inhibitor may decompose, and on SiOCH it stays. On Cu(110) the layer's form lasts only if the H that it loses is carried off. On Cu(110) heat breaks up a better-held molecule of the layer in very roughly 10^0 s (C₅H₁₄NSi* → CH₂* + C₄H₁₂NSi*, +1.2 eV), though its fragments lie so high, where its path ended, that they would nearly always rejoin. What that leaves can differ from the calculated gap. On SiOCH one more molecule would still lower the free energy, by about 0.4 eV, so a real layer may be denser, and may block better. On SiOCH the layer that we call full hides only 20% of the face, not counting any groups of the face's own. On SiOCH no rate is given for the layer's loss by heat.", "without the inhibitor": "By r²SCAN+rVV10, on Cu(110) the precursor is taken up by reacting (Ru(EtCp)₂ → C₁₄H₁₇Ru* + H*, by C–H scission), at about 10^4 s⁻¹. On Cu(110) that holds only if the H that it loses doesn't return. On SiOCH the precursor is taken up by reacting (O–H* + Ru(EtCp)₂ → O–Ru(EtCp)* + EtCpH), at under 10^-10 s⁻¹. On SiOCH part of that reaction's way has no calculated top, so the rate may be too high. Its calculated uptake is at least tenfold faster on Cu(110) by all 3 methods."}}, "run_times": {"about": "Measured hours of all the calculations that this pair draws on, most of which other records share. A card is a GPU.", "programs": ["dft", "dft", "PET-MAD-S 1.6.0", "simple-dftd3 1.7"], "r²SCAN+rVV10": {"core_hours": 2379.3, "card_hours": 0.04}, "rev-vdW-DF2": {"core_hours": 150.54}, "optB88-vdW": {"core_hours": 126.52}, "HSE06-D3(BJ)": {"core_hours": 0.42, "card_hours": 0.15}, "ωB97M-V": {"core_hours": 1.03, "card_hours": 0.32}, "searches, and other runs": {"core_hours": 463.99, "card_hours": 0.16}}}